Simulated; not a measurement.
{"material": "Sn(100) on NbC(110) (rock salt structure)", "family": "metal films on conducting carbides and nitrides", "design": {"metal": "Sn(100)", "substrate": "NbC(110)"}, "interface": "Sn(100) on NbC(110) (rock salt structure)", "metal_structure": "β-tin", "model": "A clean film on a clean face, at 0 K. It is strained to a common cell with at least six of its atoms to a layer, and never to a smaller one or a multiple of that, even where the two lattices match, so it usually meets the face at many different sites. The work of adhesion is the work to part them, or twice the metal's surface energy if that is less. The contact angle follows from it by the Young–Dupré equation.", "method": "r²SCAN+rVV10 with PAW at 450 eV, in the DFT code. The learned potential PET-MAD searched for the face's reconstruction and the film's placing, and DFT relaxed the lowest that it found, with the ceramic's lower half held and the film's outer layers rigid. There is no dipole correction. Each material's crystal and surface energy, and an insulator's band edges, were calculated once beforehand, and aren't among this design's timed runs.", "check_against_measurements": {"summary": "The work of adhesion was compared with published wetting, mostly read at second hand (Samsonov 1980, Xiao 1996, Nicholas 1998, Frage 2002, and others). Nearly all is of liquid drops, whose works were divided by 0.78, the median ratio of the liquids' measured tensions to the calculated surface energies. Only six pairs on these crystals were scored, too few for a verdict. Changes between Ag, Cu, Co and Ni on TiN were 0.89 J/m² off, against 1.68 for predicting none. The one change of substrate was 2.7 J/m² off, against a single doubtful angle for Co on ZrN, so the least change is supported only for a change of metal. On TiN and TiC, Ag, Cu, Co and Sn came out 0.5 to 1.2 J/m² too high. Pairs that reacted in the laboratory or were disputed were left out, though some are allowed here, such as Co on TiC. The angle was not scored, and the height is unchecked. Those six are all on the rock salt structure. Two that were found later, Cu on Mo₂C and Ag on Ti₂SnC, were missed by 0.1 and 0.2 J/m². The second was calculated to wet fully, so its value is just twice silver's surface energy. The other structures are unchecked, as are films of Sb, Bi and compounds.", "properties": {"work of adhesion": {"bar": "missed, with an error in a change of 1.30 J/m² where at most 0.45 was allowed, on 4 independent changes where 8 were needed", "least_change_taken_as_resolved": "1.5 J/m²"}}}, "known_limit": "The work to part is the strained film's, while the metal's surface energy is the unstrained one. The contact angle, the cap on the work of adhesion and any interface energy therefore mix the two, and may be biased where the strain changes the film's area by over 5%, as it does in this cell. The size of that bias wasn't calculated.", "caution": "Some of these results are doubtful; see the notes after them.", "work_of_adhesion_J_per_m2": 1.19, "work_to_part_J_per_m2": 2.22, "work_to_part_before_sides_relax_J_per_m2": 2.6, "work_to_part_by_PET_MAD_J_per_m2": 1.91, "given_back_as_sides_relax_J_per_m2": {"film": 0.26, "ceramic": 0.11}, "contact_angle_degrees": 0, "metal_surface_energy_J_per_m2": 0.59, "ceramic_surface_energy_mean_of_both_faces_J_per_m2": 3.48, "first_layer_above_highest_ceramic_atom_angstrom": 2.3, "first_layer_to_nearest_ceramic_atom": {"Sn–Nb": {"least_angstrom": 2.92, "mean_angstrom": 3.03, "film_atoms": 10, "film_atoms_near_the_least": 10, "near_means_within_angstrom": 0.35}, "Sn–C": {"least_angstrom": 2.26, "mean_angstrom": 2.85, "film_atoms": 10, "film_atoms_near_the_least": 4, "near_means_within_angstrom": 0.35}}, "in_the_top_angstrom_of_a_cell_of_the_bare_face": "1 C and 1 Nb", "area_angstrom2": 85.0, "film_principal_strains": [-0.0173, -0.0658], "angle_as_laid_between_film_shortest_in_plane_bond_and_face_shortest_repeat_degrees": 38.9, "k_mesh": [5, 2, 1], "structure_relaxed_by_PET_MAD": {"cell_angstrom": [[3.165, 4.475, 0.0], [-12.658, 8.951, 0.0], [0.0, 0.0, 30.459]], "elements": ["Nb", "Nb", "Nb", "Nb", "Nb", "Nb", "C", "C", "C", "C", "C", "C", "Nb", "Nb", "Nb", "Nb", "Nb", "Nb", "C", "C", "C", "C", "C", "C", "Nb", "Nb", "Nb", "Nb", "Nb", "Nb", "C", "C", "C", "C", "C", "C", "Nb", "Nb", "Nb", "Nb", "Nb", "Nb", "C", "C", "C", "C", "C", "C", "Nb", "Nb", "Nb", "Nb", "Nb", "Nb", "C", "C", "C", "C", "C", "C", "Nb", "Nb", "Nb", "Nb", "Nb", "Nb", "C", "C", "C", "C", "C", "C", "Sn", "Sn", "Sn", "Sn", "Sn", "Sn", "Sn", "Sn", "Sn", "Sn", "Sn", "Sn", "Sn", "Sn", "Sn", "Sn", "Sn", "Sn", "Sn", "Sn", "Sn", "Sn", "Sn", "Sn", "Sn", "Sn", "Sn", "Sn", "Sn", "Sn", "Sn", "Sn", "Sn", "Sn", "Sn", "Sn", "Sn", "Sn", "Sn", "Sn"], "positions_angstrom": [[-7.911, 11.188, 5.678], [-4.747, 6.713, 5.678], [-7.911, 6.713, 5.678], [-1.582, 6.713, 5.678], [1.582, 2.238, 5.678], [-1.582, 2.238, 5.678], [-7.911, 8.951, 5.5], [-4.747, 4.476, 5.5], [-4.747, 8.951, 5.5], [-1.582, 4.476, 5.5], [-11.076, 8.951, 5.5], [1.582, 4.476, 5.5], [-9.494, 8.951, 6.98], [-6.329, 4.476, 6.98], [-6.329, 8.951, 6.98], [-3.165, 4.476, 6.98], [-0.0, 0.0, 6.98], [-0.0, 4.476, 6.98], [-9.493, 11.188, 7.043], [-6.329, 6.713, 7.043], [-9.493, 6.713, 7.043], [-3.164, 6.713, 7.043], [0.0, 2.238, 7.043], [-3.164, 2.238, 7.043], [-7.911, 11.188, 8.652], [-4.747, 6.713, 8.652], [-7.911, 6.713, 8.652], [-1.582, 6.713, 8.652], [1.582, 2.238, 8.652], [-1.582, 2.238, 8.652], [-7.911, 8.951, 8.652], [-4.747, 4.475, 8.652], [-4.747, 8.951, 8.652], [-1.582, 4.475, 8.652], [-11.076, 8.951, 8.652], [1.582, 4.475, 8.652], [-9.497, 8.968, 10.245], [-6.331, 4.477, 10.24], [-6.33, 8.962, 10.249], [-3.168, 4.467, 10.247], [-0.002, 0.002, 10.249], [-0.001, 4.463, 10.246], [-9.488, 11.193, 10.244], [-6.313, 6.715, 10.216], [-9.507, 6.72, 10.22], [-3.183, 6.708, 10.216], [-0.01, 2.23, 10.244], [-3.156, 2.228, 10.22], [-7.875, 11.207, 11.911], [-4.754, 6.711, 11.892], [-7.902, 6.724, 11.778], [-1.6, 6.702, 11.78], [1.576, 2.238, 11.878], [-1.628, 2.218, 11.91], [-7.888, 8.968, 11.852], [-4.763, 4.471, 11.839], [-4.739, 8.948, 11.838], [-1.613, 4.453, 11.852], [-11.064, 8.958, 11.898], [1.567, 4.464, 11.898], [-9.438, 8.977, 13.292], [-6.337, 4.473, 13.306], [-6.291, 8.958, 13.31], [-3.211, 4.464, 13.306], [-0.004, -0.001, 13.298], [-0.062, 4.451, 13.291], [-9.491, 11.192, 13.433], [-6.31, 6.72, 13.386], [-9.471, 6.73, 13.398], [-3.192, 6.697, 13.386], [-0.012, 2.229, 13.434], [-3.195, 2.214, 13.404], [0.977, 8.207, 16.026], [-1.767, 9.699, 15.878], [-4.705, 11.235, 15.065], [-7.195, 13.073, 16.053], [-9.368, 15.278, 15.691], [-1.654, 6.644, 15.07], [-4.608, 8.167, 15.867], [-7.355, 9.676, 16.019], [-9.658, 11.564, 15.688], [-11.835, 13.761, 16.063], [0.346, 4.78, 18.983], [-2.224, 6.541, 19.078], [-4.742, 8.337, 18.879], [-7.302, 10.054, 18.991], [-9.808, 11.884, 19.061], [0.86, 7.774, 18.997], [-1.691, 9.504, 18.88], [-4.211, 11.296, 19.086], [-6.787, 13.049, 18.983], [-9.287, 14.899, 19.066], [0.416, 8.02, 22.026], [-2.116, 9.81, 22.026], [-4.647, 11.6, 22.026], [-7.179, 13.391, 22.026], [-9.711, 15.181, 22.026], [-1.799, 6.23, 22.026], [-4.331, 8.02, 22.026], [-6.863, 9.81, 22.026], [-9.394, 11.6, 22.026], [-11.926, 13.391, 22.026], [0.099, 4.888, 24.96], [-2.432, 6.678, 24.96], [-4.964, 8.468, 24.96], [-7.496, 10.258, 24.96], [-10.027, 12.048, 24.96], [1.049, 7.573, 24.96], [-1.483, 9.363, 24.96], [-4.014, 11.153, 24.96], [-6.546, 12.943, 24.96], [-9.078, 14.733, 24.96]]}, "structure_relaxed_by_DFT": {"cell_angstrom": [[3.165, 4.475, 0.0], [-12.658, 8.951, 0.0], [0.0, 0.0, 30.459]], "elements": ["Nb", "Nb", "Nb", "Nb", "Nb", "Nb", "C", "C", "C", "C", "C", "C", "Nb", "Nb", "Nb", "Nb", "Nb", "Nb", "C", "C", "C", "C", "C", "C", "Nb", "Nb", "Nb", "Nb", "Nb", "Nb", "C", "C", "C", "C", "C", "C", "Nb", "Nb", "Nb", "Nb", "Nb", "Nb", "C", "C", "C", "C", "C", "C", "Nb", "Nb", "Nb", "Nb", "Nb", "Nb", "C", "C", "C", "C", "C", "C", "Nb", "Nb", "Nb", "Nb", "Nb", "Nb", "C", "C", "C", "C", "C", "C", "Sn", "Sn", "Sn", "Sn", "Sn", "Sn", "Sn", "Sn", "Sn", "Sn", "Sn", "Sn", "Sn", "Sn", "Sn", "Sn", "Sn", "Sn", "Sn", "Sn", "Sn", "Sn", "Sn", "Sn", "Sn", "Sn", "Sn", "Sn", "Sn", "Sn", "Sn", "Sn", "Sn", "Sn", "Sn", "Sn", "Sn", "Sn", "Sn", "Sn"], "positions_angstrom": [[-7.911, 11.188, 5.678], [-4.747, 6.713, 5.678], [-7.911, 6.713, 5.678], [-1.582, 6.713, 5.678], [1.582, 2.238, 5.678], [-1.582, 2.238, 5.678], [-7.911, 8.951, 5.5], [-4.747, 4.476, 5.5], [-4.747, 8.951, 5.5], [-1.582, 4.476, 5.5], [-11.076, 8.951, 5.5], [1.582, 4.476, 5.5], [-9.494, 8.951, 6.98], [-6.329, 4.476, 6.98], [-6.329, 8.951, 6.98], [-3.165, 4.476, 6.98], [-0.0, 0.0, 6.98], [-0.0, 4.476, 6.98], [-9.493, 11.188, 7.043], [-6.329, 6.713, 7.043], [-9.493, 6.713, 7.043], [-3.164, 6.713, 7.043], [0.0, 2.238, 7.043], [-3.164, 2.238, 7.043], [-7.911, 11.188, 8.652], [-4.747, 6.713, 8.652], [-7.911, 6.713, 8.652], [-1.582, 6.713, 8.652], [1.582, 2.238, 8.652], [-1.582, 2.238, 8.652], [-7.911, 8.951, 8.652], [-4.747, 4.475, 8.652], [-4.747, 8.951, 8.652], [-1.582, 4.475, 8.652], [-11.076, 8.951, 8.652], [1.582, 4.475, 8.652], [-9.498, 8.96, 10.262], [-6.33, 4.473, 10.246], [-6.331, 8.955, 10.258], [-3.165, 4.466, 10.26], [-0.001, -0.002, 10.283], [0.002, 4.462, 10.26], [-9.488, 11.191, 10.228], [-6.326, 6.712, 10.206], [-9.499, 6.719, 10.212], [-3.17, 6.709, 10.206], [-0.008, 2.231, 10.228], [-3.161, 2.228, 10.212], [-7.885, 11.201, 11.901], [-4.75, 6.711, 11.876], [-7.901, 6.717, 11.774], [-1.597, 6.708, 11.775], [1.58, 2.238, 11.863], [-1.612, 2.222, 11.9], [-7.894, 8.962, 11.838], [-4.755, 4.473, 11.823], [-4.744, 8.951, 11.822], [-1.603, 4.462, 11.838], [-11.07, 8.953, 11.866], [1.573, 4.472, 11.866], [-9.454, 8.972, 13.274], [-6.333, 4.473, 13.272], [-6.301, 8.962, 13.287], [-3.2, 4.459, 13.288], [0.001, -0.001, 13.295], [-0.044, 4.455, 13.271], [-9.497, 11.19, 13.42], [-6.316, 6.718, 13.364], [-9.463, 6.725, 13.387], [-3.184, 6.706, 13.363], [-0.002, 2.235, 13.421], [-3.199, 2.222, 13.391], [0.964, 8.111, 16.004], [-1.732, 9.713, 15.823], [-4.658, 11.267, 15.061], [-7.165, 12.992, 16.019], [-9.333, 15.251, 15.697], [-1.694, 6.613, 15.064], [-4.627, 8.171, 15.822], [-7.341, 9.77, 15.993], [-9.706, 11.584, 15.693], [-11.876, 13.837, 16.04], [0.305, 4.825, 18.934], [-2.256, 6.559, 19.01], [-4.774, 8.375, 18.772], [-7.336, 10.08, 18.957], [-9.837, 11.915, 18.927], [0.902, 7.753, 18.963], [-1.649, 9.474, 18.77], [-4.171, 11.286, 19.012], [-6.739, 13.01, 18.924], [-9.25, 14.876, 18.922], [0.422, 8.024, 21.942], [-2.109, 9.814, 21.942], [-4.641, 11.604, 21.942], [-7.172, 13.394, 21.942], [-9.704, 15.184, 21.942], [-1.793, 6.234, 21.942], [-4.324, 8.024, 21.942], [-6.856, 9.814, 21.942], [-9.388, 11.604, 21.942], [-11.919, 13.394, 21.942], [0.106, 4.891, 24.876], [-2.426, 6.681, 24.876], [-4.957, 8.471, 24.876], [-7.489, 10.261, 24.876], [-10.02, 12.051, 24.876], [1.055, 7.576, 24.876], [-1.476, 9.366, 24.876], [-4.008, 11.156, 24.876], [-6.54, 12.946, 24.876], [-9.071, 14.737, 24.876]]}, "work_of_adhesion_is_capped": "The calculated work to part is larger than the metal's own work of cohesion, so the work of adhesion is the latter. The work to part is the interface's, and a margin of under about 0.1 J/m² doesn't settle which would break first.", "notes_on_the_results": {"warnings": ["The first layer has been pulled out of shape. For 2 of its 10 Sn, the nearest atom of the film's other layers is 3.98 to 3.99 Å away, against 3.03 Å as it was laid. Parting the film just behind that layer wasn't calculated."]}, "run_times": ["search of a film's placings with PET-MAD (112 atoms): 63 s on 16 vCPUs (Intel Xeon).", "r²SCAN+rVV10 relaxation of a slab, 5 runs (40 to 112 atoms): 59 to 409 s each on 16 vCPUs (AMD EPYC)."]}